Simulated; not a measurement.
{"formula": "Ba3BiN", "space_group": "P6_3/mmc", "property": "electronic permittivity and Born charges", "method": {"name": "HSE06 perturbation theory, with the ions held, on the structure from r²SCAN+rVV10", "program": "dft", "known_error": "In our tests of HSE06 on 19 crystals without moments, the electronic permittivity was typically 2% from the measured one, and at worst 35% too low."}, "notes": ["The indices and the reflectance, at normal incidence, hold well below the gap and above the vibrations, and the polarisability is by Clausius and Mossotti's relation. A single permittivity is a mean over directions, and the single index and the reflectance follow from the mean electronic permittivity. The principal indices are listed lowest first, and the birefringence is their spread.", "Tensors have x along a and y in the plane of a and b, and a Born tensor is that of the atom at its site's listed position, with a row for each direction of the field.", "The structure's stability wasn't tested in HSE06.", "The values leave out spin–orbit coupling.", "The remaining notes are on the crystal's structure and ground state.", "Without spin–orbit coupling, the gap in r²SCAN+rVV10 of a compound of Pb, Bi or Po can be far wider than the real one, as it is in PbTe and Bi₂Te₃.", "With spin–orbit coupling a gap in r²SCAN+rVV10 is usually too narrow, so it needn't be nearer the real one than the gap without."], "caution": "Some of these results are doubtful; see the notes after them.", "structure": {"cell": {"a": 7.616, "c": 6.668}, "sites": [["Ba", "6h", 0.8413, 0.6826, 0.25], ["Bi", "2c", "1/3", "2/3", 0.25], ["N", "2a", 0, 0, 0]], "relaxed_in": "r²SCAN+rVV10", "starting_structure": "a calculated one from the Materials Project"}, "values": {"electronic_permittivity": 9.21, "refractive_index": 3.03, "principal_refractive_indices": [2.975, 3.064, 3.064], "birefringence": 0.088, "reflectance_below_the_gap": 0.254, "electronic_polarisability_Å3_per_formula_unit": 29.3, "electronic_permittivity_tensor": [[9.39, 0, 0], [0, 9.39, 0], [0, 0, 8.85]], "born_charges_e": [{"site": "Ba", "mean": 2.66, "tensor": [[2.38, 0, 0], [0, 2.83, 0], [0, 0, 2.76]]}, {"site": "Bi", "mean": -3.44, "tensor": [[-3.61, 0, 0], [0, -3.61, 0], [0, 0, -3.12]]}, {"site": "N", "mean": -4.52, "tensor": [[-4.2, 0, 0], [0, -4.2, 0], [0, 0, -5.17]]}]}, "ground_state": {"method": "r²SCAN+rVV10", "program": "dft", "energy_above_hull_meV_per_atom": 0, "magnetic_order": "none"}, "notes_on_the_results": {"notes": ["Where the gap without exact exchange is narrow or closed, as it is here, HSE06's electronic permittivity can be far off.", "The remaining notes are on the crystal's structure and ground state.", "Learned potentials relaxed some other structures of this formula and put them higher, and DFT didn't calculate them, so one may still be lower."]}, "run_times": {"this_property": ["HSE06 single point (10 atoms, 36 k-points): 21 s on 16 vCPUs (AMD EPYC).", "HSE06 DFPT permittivity and Born charges with their ground state (10 atoms, 36 k-points, 6×6×6 k-mesh for the field's response in a reduced basis, 2×2×2 k-mesh for the exact exchange in that response): 14 min on 32 vCPUs (AMD EPYC).", "Together these used 7.8 vCPU-hours."]}}